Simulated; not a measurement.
{"material": "amorphous As₃₄Ge₂₉S₃₇", "family": "infrared chalcogenide glasses", "design": {"base": "As", "second": "S", "second_percent": 37, "third": "Ge", "third_percent": 29, "fourth": null, "fourth_percent": 0}, "nominal_atomic_percent": {"As": 34.0, "Ge": 29.0, "S": 37.0}, "method": "One cell of this glass, which learned potentials quenched from the melt and DFT then relaxed. One cell's values scatter about the glass's. The melts were cooled under a load, which was chosen to bring six trial glasses near their measured densities. So fast a quench leaves more disorder than a real glass has, and the composition may really crystallise or unmix. VASP then calculated the cells in r²SCAN+rVV10 at one k-point, without spin. A cell counts as relaxed if no force is over 0.15 eV/Å. A learned potential proposes how the ions follow a strain or a field, and directions in which it slides are pinned. That can leave one cell's modulus a fifth too high. The moduli are Voigt's averages, an upper bound. Neighbours are counted within 0.4 Å of the sum of their covalent radii but not across four-membered rings, and their means are over the atoms. The mean bond length averages each kind of bond's median. The formation energy is from the elements' crystals and molecules, whose runs had their own cutoff and k-meshes, with no correction. The electrons' responses are plain r²SCAN's. The spectrum is of independent electrons on a finer mesh, with the empty bands raised by HSE06's shift. Tauc's line is fitted where α is 100,000 to 400,000 per cm. The index is at 1550 nm, from that spectrum alone. The index leaves out the defects' absorption, below the Tauc gap or under 0.25 eV in r²SCAN. A nearly gapless cell's index can be a fifth from the others'.", "check_against_measurements": {"summary": "Against measurements on chalcogenide films and glasses, this method's mean error, and its root-mean-square error in a change, were: density 3% low and 4% (32 cases, and 1 with no value); Young's modulus 14% low and 20% (32 cases); index 7% high and 11% (18 cases); dielectric constant κ 4% high and 24% (8 cases, and 2 with no value); Tauc gap 22% low and 29% (27 cases). Over amorphous materials of all sorts, they were 1% high and 2% for 50 bond lengths, and 1% high and 13% for 53 coordination numbers. Between like materials the Tauc gap did no better than predicting no change. There were too few cases to judge dielectric constant κ. No formation energy or thermal conductivity was compared.", "properties": {"density": {"bar": "met", "least_change_taken_as_resolved": "10%"}, "Young's modulus": {"bar": "missed, with an error in a change of 20%, against a bar of 13% and 44% for predicting no change", "least_change_taken_as_resolved": "22%"}, "refractive index": {"bar": "missed, with an error in a change of 11%, against a bar of 3.5% and 22% for predicting no change", "least_change_taken_as_resolved": "13%"}, "mean bond length": {"bar": "missed, with an error in a change of 2.7% among films, against a bar of 2% and 22% for predicting no change", "least_change_taken_as_resolved": "4%"}, "mean coordination number": {"bar": "missed, with an error in a change of 13% (15% among films), against a bar of 10% and 69% for predicting no change", "least_change_taken_as_resolved": "17%"}}, "failed": {"Tauc gap, between like materials": "an error in a change of 29%, against a bar of 9% and 24% for predicting no change"}}, "atoms_in_the_cell": {"As": 34, "Ge": 29, "S": 37}, "density_g_per_cm3": 3.752, "youngs_modulus_gpa": 25.015, "mean_coordination": 2.9, "mean_bond_length_angstrom": 2.365, "formation_energy_ev_per_atom": -0.104, "static_dielectric_constant": 10.162, "refractive_index": 2.854, "tauc_gap_ev": 1.49, "bulk_modulus_gpa": 16.312, "shear_modulus_gpa": 10.051, "electronic_dielectric_constant": 7.485, "hse06_gap_between_levels_at_gamma_ev": 1.358, "failures": [], "structure_from_the_learned_potential": {"cubic_cell_side_angstrom": 13.688, "positions_angstrom": {"As": [[6.536, 9.509, 2.75], [4.092, 5.268, 2.136], [1.205, 13.105, 11.368], [4.843, 10.681, 0.821], [4.243, 12.983, 1.645], [1.153, 11.111, 3.769], [9.094, 7.64, 8.948], [10.117, 8.384, 3.458], [8.918, 10.046, 2.05], [5.396, 7.023, 7.596], [11.743, 9.924, 4.523], [11.854, 0.627, 7.914], [6.729, 8.284, 9.238], [7.865, 6.384, 2.035], [9.045, 12.28, 3.178], [10.0, 9.85, 8.349], [4.268, 6.198, 11.395], [8.167, 8.383, 4.977], [5.037, 3.125, 1.239], [10.368, 11.842, 5.204], [7.128, 2.806, 2.538], [5.738, 6.582, 0.8], [1.886, 8.882, 6.681], [4.754, 13.004, 4.049], [7.975, 4.677, 6.114], [10.924, 13.435, 9.81], [6.102, 5.97, 9.758], [8.378, 4.223, 0.868], [0.019, 9.261, 8.304], [6.283, 4.485, 13.246], [3.419, 8.349, 10.672], [7.263, 1.762, 9.586], [8.656, 3.777, 9.153], [1.288, 1.027, 8.007]], "Ge": [[0.275, 5.29, 12.047], [8.811, 10.349, 6.284], [11.173, 2.065, 3.418], [13.639, 9.843, 12.909], [6.776, 11.612, 3.998], [9.118, 6.805, 6.615], [3.738, 1.645, 8.225], [11.361, 3.66, 11.241], [7.051, 4.906, 3.821], [12.159, 1.17, 0.221], [3.368, 11.11, 4.858], [7.107, 13.144, 11.929], [1.859, 12.577, 1.95], [11.746, 8.904, 6.821], [2.277, 2.194, 5.512], [0.565, 12.118, 13.554], [13.343, 6.801, 1.53], [2.216, 9.087, 2.872], [2.934, 4.634, 10.077], [0.855, 1.057, 2.612], [9.049, 10.59, 13.116], [10.089, 3.486, 5.792], [10.722, 2.779, 8.127], [12.884, 12.022, 10.248], [4.405, 11.405, 12.031], [1.265, 8.091, 11.816], [6.346, 10.071, 11.06], [3.112, 7.548, 8.337], [6.459, 0.249, 6.602]], "S": [[9.26, 4.306, 11.247], [11.494, 4.156, 4.122], [11.905, 1.488, 11.695], [4.246, 2.771, 6.325], [1.863, 0.049, 6.031], [6.771, 11.377, 6.309], [7.384, 8.94, 12.659], [8.319, 0.603, 7.99], [9.504, 1.537, 4.788], [11.381, 6.687, 6.492], [4.08, 9.057, 4.159], [4.908, 5.429, 4.209], [0.375, 2.167, 0.731], [13.584, 11.485, 8.149], [12.209, 4.118, 9.246], [12.148, 12.669, 0.478], [12.085, 4.719, 13.055], [7.774, 11.665, 10.365], [4.908, 13.455, 8.262], [1.421, 3.547, 11.334], [8.232, 1.306, 11.617], [3.132, 10.727, 7.065], [12.581, 8.943, 0.939], [2.453, 11.253, 10.896], [1.129, 7.235, 3.277], [12.123, 10.183, 11.268], [10.389, 1.872, 1.332], [2.201, 5.502, 8.157], [1.52, 6.493, 13.506], [0.695, 2.926, 6.918], [2.167, 2.723, 3.393], [4.916, 13.566, 11.82], [3.017, 9.309, 0.756], [12.785, 0.631, 3.929], [13.526, 6.874, 10.571], [4.417, 2.987, 9.903], [7.533, 12.282, 0.222]]}}, "structure_relaxed_by_dft": {"cubic_cell_side_angstrom": 13.723, "positions_angstrom": {"As": [[6.43, 9.477, 2.801], [4.14, 5.302, 2.008], [1.086, 13.223, 11.178], [5.154, 10.58, 0.903], [4.427, 12.892, 1.683], [1.177, 11.093, 3.638], [9.068, 7.609, 9.055], [10.072, 8.383, 3.562], [8.883, 10.043, 2.131], [5.414, 7.094, 7.655], [11.728, 9.906, 4.638], [11.815, 0.603, 7.935], [6.722, 8.352, 9.315], [7.938, 6.373, 1.957], [9.009, 12.241, 3.29], [9.991, 9.802, 8.469], [4.238, 6.286, 11.45], [8.177, 8.358, 5.129], [5.059, 3.117, 1.154], [10.382, 11.834, 5.307], [7.136, 2.776, 2.463], [5.829, 6.602, 0.686], [1.849, 8.939, 6.713], [4.756, 13.036, 4.106], [7.965, 4.668, 6.069], [10.78, 13.47, 9.784], [6.091, 6.04, 9.817], [8.414, 4.195, 0.788], [13.711, 9.301, 8.359], [6.314, 4.464, 13.16], [3.395, 8.443, 10.692], [7.248, 1.761, 9.716], [8.627, 3.762, 9.192], [1.313, 1.075, 8.028]], "Ge": [[0.241, 5.322, 12.066], [8.799, 10.353, 6.414], [11.248, 1.998, 3.438], [13.715, 9.929, 12.884], [6.734, 11.571, 4.133], [9.115, 6.765, 6.704], [3.768, 1.693, 8.234], [11.382, 3.618, 11.275], [7.065, 4.913, 3.737], [12.235, 1.174, 0.223], [3.316, 11.175, 4.894], [7.067, 13.175, 12.069], [1.993, 12.57, 1.858], [11.737, 8.848, 6.922], [2.343, 2.183, 5.49], [0.746, 12.185, 13.436], [13.409, 6.894, 1.536], [2.334, 9.073, 2.864], [2.934, 4.687, 10.1], [0.933, 1.015, 2.568], [9.159, 10.629, 13.221], [10.084, 3.483, 5.779], [10.687, 2.785, 8.119], [12.774, 12.084, 10.191], [3.994, 11.447, 12.039], [1.243, 8.138, 11.811], [6.304, 10.156, 11.242], [3.101, 7.621, 8.376], [6.482, 0.254, 6.621]], "S": [[9.305, 4.375, 11.239], [11.534, 4.112, 4.134], [11.96, 1.472, 11.744], [4.32, 2.787, 6.323], [1.875, 0.06, 6.058], [6.742, 11.349, 6.446], [7.581, 8.928, 12.617], [8.31, 0.7, 8.035], [9.555, 1.504, 4.806], [11.375, 6.626, 6.59], [4.085, 9.091, 4.32], [4.905, 5.465, 4.08], [0.358, 2.256, 0.793], [13.399, 11.493, 8.059], [12.257, 4.01, 9.258], [12.37, 12.709, 0.476], [12.099, 4.73, 13.083], [7.799, 11.733, 10.508], [4.918, 13.518, 8.29], [1.393, 3.589, 11.327], [8.228, 1.312, 11.734], [3.027, 10.821, 7.104], [12.775, 9.113, 0.997], [2.422, 11.664, 10.267], [1.2, 7.227, 3.273], [12.12, 10.235, 11.303], [10.431, 1.743, 1.373], [2.17, 5.58, 8.202], [1.499, 6.543, 13.508], [0.735, 2.945, 6.876], [2.316, 2.644, 3.351], [4.901, 13.575, 11.889], [3.257, 9.209, 0.831], [12.908, 0.599, 3.945], [13.511, 6.917, 10.593], [4.449, 3.05, 9.915], [7.646, 12.354, 0.321]]}}, "run_times": ["melt and quench on a learned NEP in LAMMPS, and an anneal on PET-MAD-S 1.6, 6 runs (100 atoms): 1,339 to 1,378 s each on 4 vCPUs (AMD EPYC).", "r²SCAN+rVV10 relaxation in VASP, 6 runs (100 atoms): 343 to 1,715 s each on 16 vCPUs (AMD EPYC).", "r²SCAN response to a field in VASP, 4 runs (100 atoms): 1,005 to 1,163 s each on 16 vCPUs (Intel Xeon).", "r²SCAN+rVV10 force constants in VASP, 3 runs (100 atoms): 422 to 661 s each on 16 vCPUs (AMD EPYC, Intel Xeon).", "r²SCAN+rVV10 elastic constants in VASP, 6 runs (100 atoms): 842 to 1,110 s each on 16 vCPUs (AMD EPYC, Intel Xeon).", "HSE06 levels in VASP, 4 runs (100 atoms): 125 to 186 s each on 16 vCPUs (AMD EPYC, Intel Xeon).", "r²SCAN optical spectrum in VASP, 4 runs (100 atoms): 365 to 650 s each on 16 vCPUs (AMD EPYC, Intel Xeon)."]}